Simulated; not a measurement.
{"formula": "Ba16Pt3Au5", "space_group": "Cm", "property": "electric field gradients and quadrupole couplings", "method": {"name": "r²SCAN", "program": "dft", "known_error": "These runs use's own PAW data, which differ from the ground state's."}, "notes": ["The gradients are for atoms at rest. Vzz is the tensor's principal value of largest size. A coupling is the size of eQVzz/h, for the isotope's tabulated quadrupole moment Q (Stone, IAEA, INDC(NDS)-0833, 2021). A site's number counts its element's sites in the structure's order.", "Spin–orbit coupling is left out, which can move the gradients at and beside Pt and Au. In our tests it moved some heavy elements' by next to nothing, and Bi's in Bi₂Se₃ by over half."], "caution": "Some of these results are doubtful; see the notes after them.", "values": {"sites": {"Ba1": {"Vzz_1e21_V_per_m2": 1.63, "asymmetry": 0.68, "isotope": "137Ba", "quadrupole_coupling_size_MHz": 9.28, "highest_NQR_line_MHz": 4.98}, "Ba2": {"Vzz_1e21_V_per_m2": 1.14, "asymmetry": 0.61, "isotope": "137Ba", "quadrupole_coupling_size_MHz": 6.5, "highest_NQR_line_MHz": 3.44}, "Ba3": {"Vzz_1e21_V_per_m2": 6.15, "asymmetry": 0.84, "isotope": "137Ba", "quadrupole_coupling_size_MHz": 35.1, "highest_NQR_line_MHz": 19.5}, "Ba4": {"Vzz_1e21_V_per_m2": 1.7, "asymmetry": 0.96, "isotope": "137Ba", "quadrupole_coupling_size_MHz": 9.69, "highest_NQR_line_MHz": 5.55}, "Ba5": {"Vzz_1e21_V_per_m2": -1.07, "asymmetry": 0.85, "isotope": "137Ba", "quadrupole_coupling_size_MHz": 6.1, "highest_NQR_line_MHz": 3.4}, "Ba6": {"Vzz_1e21_V_per_m2": 0.71, "asymmetry": 0.71, "isotope": "137Ba", "quadrupole_coupling_size_MHz": 4.06, "highest_NQR_line_MHz": 2.2}, "Ba7": {"Vzz_1e21_V_per_m2": 1.13, "asymmetry": 0.51, "isotope": "137Ba", "quadrupole_coupling_size_MHz": 6.48, "highest_NQR_line_MHz": 3.38}, "Ba8": {"Vzz_1e21_V_per_m2": -6.63, "asymmetry": 0.53, "isotope": "137Ba", "quadrupole_coupling_size_MHz": 37.8, "highest_NQR_line_MHz": 19.8}, "Ba9": {"Vzz_1e21_V_per_m2": -6.5, "asymmetry": 0.79, "isotope": "137Ba", "quadrupole_coupling_size_MHz": 37.1, "highest_NQR_line_MHz": 20.4}, "Ba10": {"Vzz_1e21_V_per_m2": -0.92, "asymmetry": 0.7, "isotope": "137Ba", "quadrupole_coupling_size_MHz": 5.23, "highest_NQR_line_MHz": 2.82}, "Ba11": {"Vzz_1e21_V_per_m2": -0.85, "asymmetry": 0.38, "isotope": "137Ba", "quadrupole_coupling_size_MHz": 4.87, "highest_NQR_line_MHz": 2.49}, "Ba12": {"Vzz_1e21_V_per_m2": -6.09, "asymmetry": 0.79, "isotope": "137Ba", "quadrupole_coupling_size_MHz": 34.8, "highest_NQR_line_MHz": 19.1}, "Pt1": {"Vzz_1e21_V_per_m2": -4.03, "asymmetry": 0.9}, "Pt2": {"Vzz_1e21_V_per_m2": 3.76, "asymmetry": 0.23}, "Au1": {"Vzz_1e21_V_per_m2": -3.88, "asymmetry": 0.02, "Vzz_axis": "at 56° to its shortest bond (to Ba)", "isotope": "197Au", "quadrupole_coupling_size_MHz": 51.3, "highest_NQR_line_MHz": 25.7}, "Au2": {"Vzz_1e21_V_per_m2": -3.22, "asymmetry": 0.28, "Vzz_axis": "at 49° to its shortest bond (to Ba)", "isotope": "197Au", "quadrupole_coupling_size_MHz": 42.6, "highest_NQR_line_MHz": 21.6}, "Au3": {"Vzz_1e21_V_per_m2": 3.56, "asymmetry": 0.79, "Vzz_axis": "along b", "isotope": "197Au", "quadrupole_coupling_size_MHz": 47.1, "highest_NQR_line_MHz": 25.9}, "Au4": {"Vzz_1e21_V_per_m2": 5.0, "asymmetry": 0.97, "isotope": "197Au", "quadrupole_coupling_size_MHz": 66.2, "highest_NQR_line_MHz": 38.0}}}, "structure": {"cell": {"a": 16.223, "b": 9.315, "c": 15.229, "beta": 90.16}, "sites": [["Ba", "2a", 0, 0, 0], ["Ba", "2a", -0.0008, 0, 0.4974], ["Ba", "2a", 0.1567, 0, 0.2764], ["Ba", "2a", 0.3195, 0, 0.7724], ["Ba", "2a", 0.4818, 0, 0.0147], ["Ba", "2a", 0.5049, 0, 0.5071], ["Ba", "2a", 0.654, 0, 0.2761], ["Ba", "2a", 0.8311, 0, 0.7642], ["Ba", "4b", 0.0804, 0.242, 0.7723], ["Ba", "4b", 0.2326, 0.2628, 0.5094], ["Ba", "4b", 0.2449, 0.2301, 0.0115], ["Ba", "4b", 0.4175, 0.2522, 0.2715], ["Pt", "2a", 0.1614, 0, 0.8894], ["Pt", "4b", 0.077, 0.2512, 0.3884], ["Au", "2a", 0.3267, 0, 0.1516], ["Au", "2a", 0.6599, 0, 0.6495], ["Au", "2a", 0.8261, 0, 0.3875], ["Au", "4b", 0.4095, 0.249, 0.8871]], "relaxed_in": "r²SCAN", "starting_structure": "a calculated one from the Alexandria database"}, "ground_state": {"method": "r²SCAN", "program": "dft", "energy_above_hull_meV_per_atom": 0, "magnetic_order": "none", "kind_of_order_is_decided_in_this_method": false}, "notes_on_the_results": {"notes": ["By Löwdin's projections in the DFT code, Au1's d orbitals hold 9.71 electrons, and dxy + dx²−y² − (dxz + dyz)/2 − dz² is +0.01, with z along the axis of Vzz; Au3's d orbitals hold 9.70 electrons, and dxy + dx²−y² − (dxz + dyz)/2 − dz² is 0.00, with z along the axis of Vzz; Au4's d orbitals hold 9.69 electrons, and dxy + dx²−y² − (dxz + dyz)/2 − dz² is 0.00, with z along the axis of Vzz. These counts move charge from anions to cations, so they compare only between sites with like neighbours, and to about 0.03 electron. A positive imbalance makes Vzz more positive, but uneven p orbitals, which aren't counted, often outweigh it.", "The gradient at Pt1 and Pt2 is what is left of large parts that cancel.", "The gradient at Au1, Au2, Au3 and Au4 is less sure than the known error says. Those of linear gold(I) were 11 to 38% too small, and those of square-planar gold(III) up to 1.9 mm/s off, most of all where the measured one is near zero.", "At Ba1, Ba2, Ba3, Ba4, Ba5, Ba6, Ba7, Ba8, Ba9, Ba10, Ba11, Ba12, Pt1 and Pt2, a coarser mesh of k-points may change the gradient by up to a quarter, or by 0.04 × 10²¹ V/m² where it is small.", "We haven't compared a gradient at Pt1 and Pt2 with measurement, so the known error doesn't cover it.", "Where the asymmetry is near 1, Vzz's sign and axis say little."]}, "run_times": {"this_property": ["r²SCAN single point with electric field gradients (24 atoms, 180 k-points): 4.5 min on 16 vCPUs (Intel Xeon).", "r²SCAN single point with electric field gradients on a coarser k-mesh as a check (24 atoms, 96 k-points): 2.5 min on 16 vCPUs (Intel Xeon).", "r²SCAN single point (24 atoms, 96 k-points): 1.8 min on 16 vCPUs (AMD EPYC).", "Together these used 2.3 vCPU-hours."]}}